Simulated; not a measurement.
{"formula": "Ba6Sr2Ni", "space_group": "Fm-3m", "property": "a calculation that gave no result", "of": {"calculation": "the spins' linear response", "settings": {"transition": "Curie", "functional": "r2SCAN"}}, "method": {"name": "the spins' linear response, for the crystal as relaxed in r²SCAN", "program": "dft"}, "notes": ["The remaining notes are on the crystal's structure and ground state.", "r²SCAN can give a metal moments that are too large, or that the real one lacks, and can choose the wrong order."], "caution": "The crystal's structure or ground state is in some doubt; see the notes after the results.", "structure": {"cell": {"a": 12.738}, "sites": [["Ba", "24e", 0.2421, 0, 0], ["Sr", "8c", 0.25, 0.25, 0.25], ["Ni", "4a", 0, 0, 0]], "relaxed_in": "r²SCAN", "starting_structure": "a calculated one from the Alexandria database"}, "ground_state": {"method": "r²SCAN", "program": "dft", "energy_above_hull_meV_per_atom": 34, "magnetic_order": "ferromagnetic", "kind_of_order_is_decided_in_this_method": false}, "notes_on_the_results": {"notes": ["The calculation in r²SCAN gave no ordering temperature. In this calculation the moments die, so there is nothing to couple.", "The remaining notes are on the crystal's structure and ground state.", "The magnetic order is undecided, since no order with opposed spins was tried."]}, "run_times": {"this_calculation": ["r²SCAN single point (9 atoms, 3×3×3 k-mesh, spin-polarised, light settings): 12 s on 4 vCPUs (AMD EPYC)."]}}